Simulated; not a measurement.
{"title": "Selective deposition: the packing of a layer of aniline on amorphous SiO₂ with 4.1 Si–CH₃ per nm²", "series": [{"series": "Selective deposition: a layer of aniline on each surface", "what_changes": "the surface"}, {"series": "Selective deposition: a layer of each inhibitor on amorphous SiO₂ with 4.1 Si–CH₃ per nm²", "what_changes": "the inhibitor"}], "layer": "a layer of C₆H₆N and H from aniline, held by N–Si bonds, in which each molecule has opened one of the face's own bonds", "equation": "aniline → C₆H₆N* + H*", "notation": "A star marks what is bound to the surface. The bonds to the face that are named or listed are only those of each molecule's largest fragment.", "method": {"slab": "The slab was cut from a glass that the learned potential PET-MAD-S 1.6 quenched from the melt, and that r²SCAN+rVV10 relaxed to zero stress. Its lower part is held, and the cut bonds there are capped with H or OH. That potential chose which silanols to condense, and annealed the top, and r²SCAN+rVV10 then chose among several forms. CH₃ took the place of every silanol's OH, and one Si bears two. For this record DFT relaxed all but the 34 held atoms of the slab's 113 (Si₂₉C₆H₂₄O₅₄), in a periodic cell of 12.05 by 12.04 Å at 91° (1.45 nm²) that is 30 Å high.", "dft": "Plane-wave PAW DFT, with a cutoff of 540 eV (around which the plane waves fade out), the Γ point alone, Gaussian smearing of 0.01 eV and a dipole correction. Each gas is one molecule in a box, at the same cutoff. Structures were converged on r²SCAN+rVV10's own forces, nearly always to 0.04 eV/Å, and to 0.1 unless a doubt says otherwise, by our optimiser, in which a learned potential only chooses the next point. Each energy is then a single point with a search for lower electronic states, magnetic ones included. The values in HSE06-D3(BJ), optB88-vdW, rev-vdW-DF2 and ωB97M-V are such single points on r²SCAN+rVV10's structures, and not those methods' own minima or saddles.", "form": "Its form is the product of a first reaction on the clean face: scission of its N–H bond. Each molecule adds across a bond of the face's, which opens. The first takes the best of those, which may be a strained one.", "search": "Molecules were added one at a time, from 405 starts in all, which the potential PET-MAD (PET-MAD-S 1.6, learned from r²SCAN without spin), with D3(BJ) added, relaxed and ranked. In that search each took the lowest site that was left, and the earlier ones kept theirs, though DFT may have preferred other sites at each coverage. The best were also annealed from 450 K with a second learned potential. At each listed coverage DFT took a few steps from the best few of each search, and relaxed the lowest. A lower packing may exist."}, "known_errors": ["This method's transition states missed our check against measurements: r²SCAN+rVV10 put 18 of 19, mostly of small molecules on silicon and metals, lower against the gas than experiments do, and was off by 0.38 eV on average (76% of their mean size, or 3.7 decades in a rate at 250 °C), and rev-vdW-DF2 by 0.30 eV (59%). A second check judged r²SCAN+rVV10's mean errors by pass marks that we fixed beforehand. Its measurements are mostly of small molecules, and its desorptions mostly of weakly bound ones, near 200 K. The 55 free-energy barriers to desorption from metals were 22% off, mostly too high, which passes, but is no better than guessing one value for all (rev-vdW-DF2 was 30% off, mostly too low, and misses). Without Au and Ag r²SCAN+rVV10's error is 32%, which would miss. The 31 on bare oxides and graphite were 18% off, which passes (rev-vdW-DF2 was 29% off, and misses). The 20 prefactors of desorption were 1.5 decades off, mostly too high, which only just passes, but is no better than guessing one value for all. The 16 free-energy barriers to a first reaction on metals were 26% off, mostly too low, which misses (rev-vdW-DF2 was 26% off, mostly too low, and misses). The 14 free-energy barriers to a layer's decomposition on metals were 51% off, mostly too high, which misses, and is no better than guessing one value for all (rev-vdW-DF2 was 50% off, and misses). The worst was four times too high, in a perfect layer that left its fragments no free site, and 3 more layers gave no value. The 10 chances that a precursor reacts at a collision were 4.2 decades off, too high in 8, which misses, and is no better than guessing one value for all (rev-vdW-DF2 was 4.0 decades off, too high in 8, and misses). About half of those references are our estimates from the dose that saturates a face, whereas the calculation is for its best site. The 12 chances that H₂ or CH₄ reacts at a collision with a metal were 1.6 decades off, too high in 12, which passes (rev-vdW-DF2 was 1.0 decades off, too high in 10, and passes). The 43 full layers' densities were 27% off, which misses. On metals the outcome was right for 42 of 43 molecules that react on heating, and 18 of 27 that leave whole, which misses. Another 5 of its slowest cases hadn't ended. No rate was checked for a precursor of Mo, Ru or Hf, on a native oxide, or for any precursor on a layer.", "Of 30 random early layers that were searched again, twice as hard and from another seed, 28 (nine on conductors) were compared in r²SCAN+rVV10, as the other two had since been given another form. The full layer's count changed in 10 (36%), by one molecule in seven and by two in three, so its density is rough. At the same coverage the mean energy of adding moved by 0.05 eV on average (4% of its mean size), either way. The first molecule's moved by over 0.1 eV in five, and by 0.69 eV (32%) at most.", "This is one patch of 1.5 nm² of one glass, whose sites differ from each other and from other patches'. It has strained small rings, and hollows about 5 Å deep. Its CH₃ are crowded, so taking one off can also release strain.", "Every molecule takes one form, that of the first on the clean face, and counts only if it lies about as close to the face as that. Later reactions, such as further bonds to the face or cross-links, are left out, as are the barriers to adding each molecule. The cell holds a whole number of molecules, so the density comes in steps of 0.69 per nm². A real layer has disorder and gaps that so small a cell can't show.", "Energies are electronic ones, extrapolated to no smearing, with no zero-point, thermal or entropy terms and no spin–orbit coupling. They hold for this slab and coverage, and the slab's size wasn't varied for this case.", "These are calculated steps on ideal slabs, and no forecast of whether or where a film grows, even where the methods agree. A rule that we built on such steps called 22 of 50 published cases of selective deposition rightly (44%), where always saying “no selectivity” gets 25.", "The methylated SiO₂ slab may not be in its lowest form. "], "doubts": ["Some of these results are doubtful; see the notes after them."], "coverages": {"about": "An energy of adding is the equation's, for each molecule that was added since the row before, and is negative where that is favourable. Heights are those of each molecule's top atom above the clean face's four highest heavy atoms. The hidden share and the widest opening (a circle's diameter) are of the molecules' van der Waals spheres, seen from straight above. The spacing is the mean distance to the nearest molecule's foot. Charges are Bader's, for each molecule's largest fragment. All but the energies are r²SCAN+rVV10's.", "in_order": [{"molecules": 0, "per_nm2": 0.0, "dipole_e_Å": 0.12, "levels_from_the_vacuum_eV": {"highest_filled": -7.25, "lowest_empty": -1.11}}, {"molecules": 1, "per_nm2": 0.7, "energy_of_adding_eV": {"r²SCAN+rVV10": -1.29, "rev-vdW-DF2": -1.26, "optB88-vdW": -1.42, "HSE06-D3(BJ)": -1.39, "ωB97M-V": -1.32}, "bonds_to_the_face": {"N–Si": {"for_each_molecule": 1.0, "mean_Å": 1.72}}, "heights_Å": [4.6], "spacing_Å": 12.0, "hidden_share": 0.25, "widest_opening_Å": 9.8, "charge_e": -0.81, "protons_on_the_face": {"O–H": 1}, "dipole_e_Å": -0.02, "levels_from_the_vacuum_eV": {"highest_filled": -5.26, "lowest_empty": -1.25}}, {"molecules": 2, "per_nm2": 1.4, "bonds_to_the_face": {"N–Si": {"for_each_molecule": 1.0, "mean_Å": 1.72}}, "heights_Å": [2.5, 4.2], "spacing_Å": 7.9, "hidden_share": 0.47, "widest_opening_Å": 5.7, "charge_e": -0.79, "protons_on_the_face": {"O–H": 2}, "dipole_e_Å": 0.06, "levels_from_the_vacuum_eV": {"highest_filled": -5.16, "lowest_empty": -1.3}}, {"molecules": 3, "per_nm2": 2.1, "bonds_to_the_face": {"N–Si": {"for_each_molecule": 1.0, "mean_Å": 1.73}}, "hydrogen_bonds": {"the face's O–H to its N": {"for_each_molecule": 0.3, "mean_Å": 2.01}}, "heights_Å": [2.5, 4.0, 4.6], "spacing_Å": 5.1, "hidden_share": 0.6, "widest_opening_Å": 4.7, "charge_e": -0.79, "protons_on_the_face": {"O–H": 2}, "dipole_e_Å": 0.16, "levels_from_the_vacuum_eV": {"highest_filled": -5.2, "lowest_empty": -1.27}}, {"molecules": 4, "per_nm2": 2.8, "is": "the full layer", "bonds_to_the_face": {"N–Si": {"for_each_molecule": 1.0, "mean_Å": 1.73}}, "hydrogen_bonds": {"the face's O–H to its N": {"for_each_molecule": 0.2, "mean_Å": 2.0}}, "heights_Å": [2.4, 4.0, 4.5, 5.6], "spacing_Å": 4.1, "hidden_share": 0.73, "widest_opening_Å": 4.7, "charge_e": -0.79, "protons_on_the_face": {"O–H": 4}, "dipole_e_Å": 0.11, "levels_from_the_vacuum_eV": {"highest_filled": -5.12, "lowest_empty": -1.21}}, {"molecules": 5, "per_nm2": 3.4, "is": "one more than the full layer", "bonds_to_the_face": {"N–Si": {"for_each_molecule": 1.0, "mean_Å": 1.73}}, "hydrogen_bonds": {"the face's O–H to its N": {"for_each_molecule": 0.2, "mean_Å": 1.85}, "its N–H to the face's O": {"for_each_molecule": 0.2, "mean_Å": 2.11}}, "heights_Å": [3.4, 4.7, 4.9, 5.8, 6.0], "spacing_Å": 3.8, "hidden_share": 0.87, "widest_opening_Å": 2.8, "charge_e": -0.79, "protons_on_the_face": {"O–H": 5}, "dipole_e_Å": 0.06, "levels_from_the_vacuum_eV": {"highest_filled": -5.07, "lowest_empty": -1.41}}]}, "full_layer": {"criterion": "By our own criterion the layer is full once further molecules would each gain over 1.2 eV less than the first, on average. That includes 0.7 eV, as its first molecule lies deeper than in the separate calculation on the clean face. The rest is the least limit that we use.", "molecules": 4, "per_nm2": 2.8, "count_by_each_method_among_the_listed_coverages": {"r²SCAN+rVV10": 4, "rev-vdW-DF2": 4, "optB88-vdW": 4, "HSE06-D3(BJ)": 3, "ωB97M-V": 4}}, "values": [{"quantity": "the energy of adding the first molecule", "eV": {"r²SCAN+rVV10": -1.29, "rev-vdW-DF2": -1.26, "optB88-vdW": -1.42, "HSE06-D3(BJ)": -1.39, "ωB97M-V": -1.32}, "agreement": "The slab's 5 methods with dispersion agree on the sign, and span 0.16 eV, or 12% of r²SCAN+rVV10's value."}, {"quantity": "the mean energy of adding a molecule, up to the full layer", "eV": {"r²SCAN+rVV10": -0.64, "rev-vdW-DF2": -0.6, "optB88-vdW": -0.81, "HSE06-D3(BJ)": -0.73, "ωB97M-V": -0.7}, "agreement": "The slab's 5 methods with dispersion agree on the sign, and span 0.21 eV, or 33% of r²SCAN+rVV10's value."}], "structure": {"about": "The full layer as r²SCAN+rVV10 relaxed it, in Å, without the hydrogens on carbon. The vacuum lies along +z.", "cell_in_the_plane": [[12.05, 0.0], [-0.18, 12.04]], "molecules": ["N 9.85 9.32 16.87; C 10.32 10.28 17.76; C 11.64 10.27 18.23; C 12.08 11.27 19.08; C 11.24 12.30 19.49; C 9.92 12.30 19.04; C 9.46 11.30 18.19; H 8.93 9.53 16.50; H 10.79 6.91 12.11", "N 4.16 2.84 14.52; C 3.27 3.08 15.58; C 3.18 2.20 16.66; C 2.32 2.48 17.72; C 1.54 3.63 17.72; C 1.62 4.49 16.63; C 2.47 4.23 15.58; H 4.05 3.52 13.77; H 9.42 0.51 16.41", "N 4.20 7.76 15.60; C 3.80 7.47 16.91; C 4.23 6.29 17.53; C 3.86 6.00 18.84; C 3.06 6.88 19.56; C 2.63 8.05 18.95; C 2.99 8.35 17.64; H 4.77 7.04 15.19; H 3.37 13.19 13.63", "N 5.70 11.78 17.24; C 5.93 11.04 18.40; C 6.16 11.69 19.62; C 6.44 10.97 20.77; C 6.49 9.58 20.74; C 6.24 8.93 19.54; C 5.96 9.64 18.38; H 5.71 12.78 17.42; H 4.85 11.63 12.63"], "atoms_of_the_face_that_they_are_bonded_to": "O 5.63 11.06 12.48; O 3.21 12.41 13.05; Si 3.74 9.11 14.65; O 11.29 6.09 12.21; Si 5.65 11.31 15.58; Si 5.81 2.31 14.75; O 9.33 0.84 15.51; Si 10.57 7.83 16.39"}, "notes_on_the_results": {"doubts": ["By r²SCAN+rVV10 this form wouldn't be taken up in 100 s at 100 Pa and then stay for a second, between 100 and 300 °C, so the layer may not form.", "Its first molecule's energy is -1.29 eV in r²SCAN+rVV10, where the separate calculation of its reactions on the clean face gave -0.45, at another site or in another pose or cell."]}, "run_times": ["search for a layer's packing with the learned potential PET-MAD and D3(BJ), 5 runs (127 to 183 atoms): 786 to 899 s each on 32 vCPUs (AMD EPYC).", "r²SCAN+rVV10 relaxation, with the learned potential PET-MAD choosing the steps, 3 runs (113 to 155 atoms): 29 to 198 s each on 16 vCPUs (AMD EPYC).", "r²SCAN+rVV10 single point, with a search for lower electronic states, 8 runs (113 to 183 atoms): 41 to 237 s each on 16 vCPUs (AMD EPYC, Intel Xeon).", "anneals by molecular dynamics, and relaxations with a learned potential, and not DFT, 5 runs (127 to 183 atoms): 135 to 180 s each on one shared H100.", "r²SCAN+rVV10 start of a relaxation, with the learned potential PET-MAD choosing the steps, 25 runs (127 to 183 atoms): 34 to 239 s each on 16 vCPUs (AMD EPYC, Intel Xeon).", "r²SCAN+rVV10 relaxation of a molecule in the DFT code, with the learned potential PET-MAD choosing the steps (14 atoms): 20 s on 8 vCPUs (AMD EPYC).", "r²SCAN+rVV10 single point of a molecule in the DFT code, with a search for lower electronic states (14 atoms): 36 s on 8 vCPUs (AMD EPYC).", "search for a layer's weakest molecule with the learned potential PET-MAD and D3(BJ) (169 atoms): 164 s on 16 vCPUs (AMD EPYC).", "rev-vdW-DF2 single point, with a search for lower electronic states, 6 runs (113 to 183 atoms): 35 to 132 s each on 16 vCPUs (AMD EPYC, Intel Xeon).", "optB88-vdW single point, with a search for lower electronic states, 6 runs (113 to 183 atoms): 53 to 135 s each on 16 vCPUs (AMD EPYC, Intel Xeon).", "HSE06-D3(BJ) single point, with a search for lower electronic states, 6 runs (113 to 183 atoms): 219 to 668 s each on 16 vCPUs (AMD EPYC, Intel Xeon).", "ωB97M-V single point, with a search for lower electronic states, 6 runs (113 to 183 atoms): 604 to 1,425 s each on 16 vCPUs (AMD EPYC, Intel Xeon).", "rev-vdW-DF2 single point of a molecule in the DFT code, with a search for lower electronic states (14 atoms): 19 s on 8 vCPUs (AMD EPYC).", "optB88-vdW single point of a molecule in the DFT code, with a search for lower electronic states (14 atoms): 20 s on 8 vCPUs (AMD EPYC).", "HSE06-D3(BJ) single point of a molecule in the DFT code, with a search for lower electronic states (14 atoms): 27 s on 8 vCPUs (AMD EPYC).", "ωB97M-V single point of a molecule in the DFT code, with a search for lower electronic states (14 atoms): 63 s on 8 vCPUs (AMD EPYC)."]}